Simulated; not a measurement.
{"step": "SiCl4* → SiCl3* + Cl*", "face": "NiSi(111)", "about": "Part of a network of reactions for the thermal atomic layer deposition of NiSi on itself. The slab was cut from the crystal at rev-vdW-DF2's lattice (a = 5.156, b = 3.364, c = 5.600 Å), and is 8.2 Å thick, with its lowest 57% of atoms held and Ni and Si outermost. In rev-vdW-DF2 it had the lowest surface energy, by only 1 to 3%, of 39 endings of 9 low-index faces that aren't polar, each in its smallest cell, at chemical potentials midway between those of the film's equilibria with its two neighbouring solids. In rev-vdW-DF2's tests of this slab with Cl, CO and an adatom, a finer k-mesh than the energies' moved an energy of adsorption by up to 0.01 eV (0.8%), a wider cell (where the site was the same) by 0.009 eV (0.7%), and more held layers by 0.03 eV (2.3%), where the percentages are of those energies' mean size.", "method": "Plane-wave PAW DFT in our DFT code. rev-vdW-DF2 made the structures and vibrations, from starts that learned potentials proposed, and r²SCAN+rVV10, optB88-vdW and RPBE are single points on those structures. optB88-vdW is close kin to rev-vdW-DF2, so their agreement shows little, and RPBE has no dispersion, so it binds large fragments too weakly. A star marks what is adsorbed. Each fragment is alone in its cell on a clean face, where a film that grows is crowded and rough. Energies are electronic, with no zero-point energy unless they say so. The slab is Ni42Si48, with its lowest 51 atoms held, in a cell of 1.16 nm² by 27.5 Å, with a dipole correction. Its k-mesh is 2×2 shifted for structures and 3×3 shifted for energies, which are extrapolated from a Gaussian smearing of 0.2 eV. Each energy had a search for lower electronic states. rev-vdW-DF2's also tested for a magnet, and the other methods have spin only where it found one. Wavenumbers are with the slab held still, so by the reduced mass the stretch of a bond to one of its atoms is too low, by up to about half where that atom is much the lighter. Reactants and products are each at their lowest found, and apart, from runs that aren't among those timed here. For a metal complex that any cycle doses, a whole silane, H2, O2, O3 and N2O, that is only among the forms in which it lands from the gas. Free molecules and solids were relaxed in rev-vdW-DF2 too, in cells and meshes of their own, and each method has one cutoff for them and the slab. Atoms count as bonded within 1.22 times the sum of their covalent radii plus 0.1 Å, and hollows of different stacking aren't told apart.", "search": "The learned potential PET-MAD began 18 scans and 40 guesses with the bonds half made, and refined the lowest, which it also tried at 24 other places. Another learned potential climbed from 32 copies of the lowest tops. DFT tried 4 of the lowest paths, and a lower one may exist. Moves between sites and conformers are taken to be faster than the step. One calculator jumped between all these structures, which is the likely cause of any warning on its trajectory's energy.", "known_errors": ["Against 15 barriers of small molecules on Ru, Rh, Ir and NiAl, derived from measurements (three are those of functionals that match molecular beams, one of them RPBE), the mean absolute error was 0.41 eV (46% of the mean size) in rev-vdW-DF2, 0.50 (55%) in r²SCAN+rVV10, 0.35 (39%) in optB88-vdW and 0.16 (18%) in RPBE. On average rev-vdW-DF2 put the 7 from the gas 0.56 eV (77%) too low, the 5 splittings on the surface 0.29 eV (31%) too low and the 3 recombinations 0.28 eV (22%) too high. In rev-vdW-DF2, 29 differences between them of over 0.2 eV (0.87 on average) were 58% off, and 86% had the right sign. So rev-vdW-DF2 missed our pass mark (0.2 eV and 25%, with differences under 50% off and 85% right in sign). RPBE met it. Trends between faces are barely tested. No measured case had a halogen, a precursor or a large ligand, or was on Mo or a silicide.", "A random 162 steps were searched again on PET-MAD alone, about three times as hard and from another seed. In rev-vdW-DF2 its top was over 0.1 eV lower (about 14% of a typical barrier) in 24, and that much higher in 11. Only 10 of the lower ones were converged saddles that lead to the products, and those were at most 0.5 eV lower.", "As a test of the program alone, VASP made r²SCAN+rVV10 single points on the same structures for 1099 steps of smaller fragments without spin. Its barriers differed from our DFT code's by a mean 0.004 eV (0.6% of their mean size), and by at most 0.03."], "outcome": "The top is a saddle that was converged on DFT's forces, with a negative curvature along its mode. DFT relaxations from its two sides gave the structures before and after it. Those could stop at 0.05 eV/Å, so either may be a shelf and no true minimum.", "top_above_the_reactants_eV": {"rev-vdW-DF2": 0.52, "r²SCAN+rVV10": 0.6, "optB88-vdW": 0.55, "RPBE": 0.81, "range": "0.29 eV, 47% of their mean size (0.08 eV without RPBE)"}, "top_above_the_free_molecule_eV": {"rev-vdW-DF2": 0.11, "r²SCAN+rVV10": 0.17, "optB88-vdW": 0.03, "RPBE": 1.05, "range": "1.02 eV, 300% of their mean size (0.14 eV without RPBE)", "signs": "too near zero to tell"}, "reaction_energy_eV": {"rev-vdW-DF2": -1.53, "r²SCAN+rVV10": -1.67, "optB88-vdW": -1.53, "RPBE": -1.28, "range": "0.39 eV, 26% of their mean size (0.14 eV without RPBE)", "signs": "agree"}, "rates": {"about": "By transition-state theory, at kT/h over the highest in free energy of the top and the two sides, with no tunnelling, diffusion or count of equivalent paths. Where two fragments meet, a constant is per site, and is to be multiplied by both coverages. The adsorbate's atoms vibrate harmonically on a rigid slab, with imaginary modes and those under 50 cm⁻¹ raised to that, which understates the entropy of what is loosely bound.", "°C": [200, 300, 400], "forward": {"rev-vdW-DF2_zero_point_change_to_the_top_eV": -0.02, "rev-vdW-DF2_prefactor_over_the_top_at_300_°C_per_s": "1.6e+12", "log10_rate_constant_per_s": {"rev-vdW-DF2": [6.9, 7.8, 8.5], "r²SCAN+rVV10": [6.0, 7.1, 7.9], "optB88-vdW": [6.6, 7.6, 8.3], "RPBE": [3.9, 5.3, 6.4], "range": [3.0, 2.5, 2.1], "range_without_RPBE": [0.9, 0.7, 0.6]}}, "backward": {"rev-vdW-DF2_zero_point_change_to_the_top_eV": -0.01, "rev-vdW-DF2_prefactor_over_the_top_at_300_°C_per_s": "2.9e+12", "log10_rate_constant_per_s": {"rev-vdW-DF2": [-9.3, -5.5, -2.8], "r²SCAN+rVV10": [-11.7, -7.5, -4.5], "optB88-vdW": [-9.5, -5.7, -3.0], "RPBE": [-9.7, -5.8, -3.1], "range": [2.4, 2.0, 1.7], "range_without_RPBE": [2.4, 2.0, 1.7]}}, "from_the_gas": {"about": "Of an ideal gas that is trapped at every collision, and then either leaves or takes this step, on 15 sites a nm².", "collisions_per_site_and_s_at_10_Pa": [6200.0, 5600.0, 5200.0], "log10_chance_per_collision": {"rev-vdW-DF2": [-5.1, -4.7, -4.4], "r²SCAN+rVV10": [-5.7, -5.2, -4.8], "optB88-vdW": [-4.2, -3.9, -3.7], "RPBE": [-15.0, -12.9, -11.3], "range": [10.8, 9.0, 7.6], "range_without_RPBE": [1.5, 1.3, 1.1]}}}, "in_rev-vdW-DF2": {"apart": {"SiCl4*": "no bond to the slab", "Cl*": "Cl to 1 Si", "SiCl3*": "Si to 1 Si"}, "along_the_path": {"before": {"eV_against_the_top_on_the_structures_mesh": -0.5, "parting_Si2–Cl3_Å": 2.03, "bonded": "no bond to the slab"}, "top": {"eV_against_the_top_on_the_structures_mesh": 0.0, "parting_Si2–Cl3_Å": 2.13, "bonded": "Si to 1 Si; Cl to 1 Ni"}, "after": {"eV_against_the_top_on_the_structures_mesh": -1.43, "parting_Si2–Cl3_Å": 4.2, "bonded": "Si to 1 Si; Cl to 1 Ni and 1 Si"}}, "at_the_top": {"bonds_to_the_slab_Å": {"Si2–Si(s)": [2.91], "Cl3–Ni(s)": [2.65]}, "own_bonds_Å": {"Cl1–Si2": 2.07, "Si2–Cl3": 2.13, "Si2–Cl4": 2.08, "Si2–Cl5": 2.08}, "bader_charge_e": -0.22, "bader_charges_e": {"Cl1": -0.72, "Si2": 2.62, "Cl3": -0.69, "Cl4": -0.72, "Cl5": -0.71}, "work_function_eV": {"clean": 4.92, "with_it": 5.35}, "d_band_centre_of_the_bonded_atoms_when_clean_eV": -2.02, "largest_move_of_a_slab_atom_Å": 0.18, "wavenumbers_cm-1": "107i 20 30 30 62 65 128 129 162 208 214 324 475 501 543", "structure_Å": "Cl1 0.00 0.00 2.98; Si2 -1.26 -1.64 3.01; Cl3 -0.43 -3.52 2.46; Cl4 -3.27 -1.30 2.61; Cl5 -1.37 -2.01 5.05; Si(s) -1.12 -1.34 0.11; Ni(s) -0.49 -3.63 -0.19"}}, "notes": ["SiCl4* is taken as it lands from the gas, with no full bond from its Si to the slab. A form with one may be much lower, and may be the one in which it lands on another face.", "In RPBE the reactant lies above the free molecule at this structure, so that method's rates here mean little."], "run_times": ["a search for a fragment's poses with the learned potential PET-MAD (95 atoms): 1,027 s on 16 vCPUs (AMD EPYC).", "a search for a step's saddles with the learned potential PET-MAD (95 atoms): 1,220 s on 16 vCPUs (AMD EPYC).", "rev-vdW-DF2 search for a saddle and its ends in our DFT code, with the learned potential PET-MAD choosing the steps, 2 runs (95 atoms): 690 to 1,156 s each on 16 vCPUs (AMD EPYC, Intel Xeon).", "rev-vdW-DF2 relaxation of a slab in our DFT code (90 atoms): 40 s on 16 vCPUs (AMD EPYC).", "rev-vdW-DF2 single point on a slab in our DFT code, with a search for lower electronic states, 3 runs (90 to 95 atoms): 25 to 321 s each on 16 vCPUs (AMD EPYC).", "r²SCAN+rVV10 single point on a slab in our DFT code, with a search for lower electronic states, 2 runs (90 to 95 atoms): 171 to 305 s each on 16 vCPUs (AMD EPYC).", "optB88-vdW single point on a slab in our DFT code, with a search for lower electronic states, 2 runs (90 to 95 atoms): 38 to 75 s each on 16 vCPUs (AMD EPYC).", "RPBE single point on a slab in our DFT code, with a search for lower electronic states, 2 runs (90 to 95 atoms): 40 to 60 s each on 16 vCPUs (AMD EPYC).", "searches for saddles and their ends with a learned potential, and not DFT (95 atoms): 24 s on one shared H100.", "rev-vdW-DF2 force constants of an adsorbate by finite differences in our DFT code (95 atoms): 634 s on 16 vCPUs (AMD EPYC)."]}